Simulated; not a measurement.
{"formula": "Ca5Pd4", "space_group": "Pnma", "property": "electric field gradients and quadrupole couplings", "method": {"name": "r²SCAN", "program": "our DFT code", "known_error": "In our tests on 74 crystals, 83 quadrupole couplings of various elements lay typically 10% from the measured ones, and within 25% four times in five, though small ones can be far off."}, "notes": ["The gradients are for atoms at rest. Vzz is the tensor's principal value of largest size. A coupling is the size of eQVzz/h, for the isotope's tabulated quadrupole moment Q (Stone, IAEA, INDC(NDS)-0833, 2021). A site's number counts its element's sites in the structure's order."], "caution": "Some of these results are doubtful; see the notes after them.", "structure": {"cell": {"a": 7.537, "b": 14.851, "c": 7.798}, "sites": [["Ca", "4c", 0.1663, 0.25, 0.0103], ["Ca", "8d", 0.0092, 0.5959, 0.68], ["Ca", "8d", 0.1747, 0.621, 0.1696], ["Pd", "4c", 0.0332, 0.25, 0.6091], ["Pd", "4c", 0.285, 0.25, 0.3635], ["Pd", "8d", 0.162, 0.0416, 0.9714]], "relaxed_in": "r²SCAN", "starting_structure": "a guess, made by putting other elements into another crystal's structure, and relaxing or resizing it with learned potentials"}, "values": {"sites": {"Ca1": {"Vzz_1e21_V_per_m2": -0.33, "asymmetry": 0.22, "Vzz_axis": "at 76° to its shortest bond (to Pd)", "isotope": "43Ca", "quadrupole_coupling_size_MHz": 0.323, "highest_NQR_line_MHz": 0.069}, "Ca2": {"Vzz_1e21_V_per_m2": 0.85, "asymmetry": 0.8, "Vzz_axis": "towards a neighbouring Pd", "isotope": "43Ca", "quadrupole_coupling_size_MHz": 0.839, "highest_NQR_line_MHz": 0.168}, "Ca3": {"Vzz_1e21_V_per_m2": 0.98, "asymmetry": 0.67, "Vzz_axis": "at 69° to its shortest bond (to Pd)", "isotope": "43Ca", "quadrupole_coupling_size_MHz": 0.965, "highest_NQR_line_MHz": 0.197}, "Pd1": {"Vzz_1e21_V_per_m2": -7.86, "asymmetry": 0.42, "isotope": "105Pd", "quadrupole_coupling_size_MHz": 125, "highest_NQR_line_MHz": 36.4}, "Pd2": {"Vzz_1e21_V_per_m2": -6.82, "asymmetry": 0.63, "isotope": "105Pd", "quadrupole_coupling_size_MHz": 109, "highest_NQR_line_MHz": 30.6}, "Pd3": {"Vzz_1e21_V_per_m2": -6.26, "asymmetry": 0.78, "isotope": "105Pd", "quadrupole_coupling_size_MHz": 99.9, "highest_NQR_line_MHz": 27.4}}}, "ground_state": {"method": "r²SCAN", "program": "our DFT code", "energy_above_hull_meV_per_atom": 1, "magnetic_order": "none"}, "notes_on_the_results": {"notes": ["The gradient at Pd1, Pd2 and Pd3 is what is left of large parts that cancel. In our repeats of gradients over 0.3 × 10²¹ V/m² that passed our other checks, our DFT code's and VASP's sizes differed by over a quarter at 3 of 36 sites of Pd and 12 of 55 of Pt.", "At Pd1, Pd2 and Pd3, a coarser mesh of k-points may change the gradient by up to a quarter, or by 0.04 × 10²¹ V/m² where it is small.", "The remaining notes are on the crystal's structure and ground state.", "Learned potentials relaxed some other structures of this formula and put them higher, and DFT didn't calculate them, so one may still be lower."]}, "run_times": {"this_property": ["Our DFT code, r²SCAN single point with electric field gradients, 2 runs (36 atoms): 46 s (64 k-points) and 61 s (144 k-points) on 16 vCPUs (Intel Xeon)."]}}